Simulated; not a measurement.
{"formula": "CuNiSbS3", "space_group": "P2_12_12_1", "property": "point defect", "of": {"defect": "Cu vacancy"}, "method": {"name": "DD-RSH-CAM supercell at one k-point, with the atoms held where r²SCAN left them after a search in PBEsol, and corrected for its size", "program": "VASP 6.6.1, with our DFT code for the band gap and the permittivities, and pydefect 0.10.1 for the correction"}, "notes": ["This method can miss carriers that trap themselves on low-spin Co in its oxides, so it may miss one on Ni here, and a shallow level may in truth be deep.", "A shallow level's depth isn't the hybrid's own, since the model takes its mass and permittivity from the study in r²SCAN.", "The remaining notes are on the crystal's structure and ground state.", "r²SCAN puts Cu's and Ag's filled d levels too high, so such a compound's gap is typically 0.6 to 1.1 eV too narrow, and can close."], "caution": "Some of these results are doubtful; see the notes after them.", "structure": {"cell": {"a": 4.907, "b": 7.44, "c": 12.326}, "sites": [["Cu", "4a", 0.0201, 0.1209, 0.4366], ["Ni", "4a", 0.0081, 0.6291, 0.7488], ["Sb", "4a", 0.0458, 0.1275, 0.1331], ["S", "4a", 0.2146, 0.1253, 0.9094], ["S", "4a", 0.223, 0.6296, 0.9075], ["S", "4a", 0.2191, 0.3768, 0.7045]], "relaxed_in": "r²SCAN", "starting_structure": "a calculated one from the Materials Project"}, "values": {"host_band_gap_eV": 1.77, "stable_charges": [0, -1], "transition_levels": [{"charges": "0/-1", "above_valence_band_eV": 0.02, "below_conduction_band_eV": 1.75, "kind": "shallow acceptor"}]}, "ground_state": {"method": "r²SCAN", "program": "our DFT code", "energy_above_hull_meV_per_atom": 0, "magnetic_order": "none"}, "notes_on_the_results": {"notes": ["Those differ slightly, which adds to the error of any difference between the runs, and can by itself fail a check.", "Charges from +1 to −1 were calculated, in a supercell of 96 atoms whose images lie 12.3 Å apart. There, at one mean-value k-point, away from Γ, VASP relaxed six defect structures with PBEsol, and then, with r²SCAN, the best at each charge that the defect held. A relaxation stops, often at its first step in the second functional, once it is predicted to gain under 4 meV more in the first or 8 meV in the second, and that gain is counted. One that runs out of steps may have up to 50 meV left. The size correction (after Kumagai and Oba) uses a static permittivity of 22 to 29 by axis, from our DFT code's perturbation theory with r²SCAN. That functional gives this crystal a direct gap of only 0.50 eV, so the permittivity is a rough one, from a coarse k-mesh that avoids the points of high symmetry.", "VASP then ran DD-RSH-CAM on two of the defect's structures and on the perfect cell, with the atoms held. Those are the states that were stable in r²SCAN or might become so, and the hybrid hasn't tested any other charge. The valence-band top is the perfect cell's highest level, moved by r²SCAN's step from its k-point to the true top, and the gap of 1.8 eV is DD-RSH-CAM's by our DFT code. These values leave out spin–orbit coupling, which narrows the ground state's gap by 0.02 eV. DD-RSH-CAM's share of exact exchange falls from 100% at short range to 5% at long range, which is the inverse of the crystal's electronic permittivity, and is half way between at 0.4 Å. Where a band edge is made of d levels whose shell isn't full, DD-RSH-CAM's gap can be far too wide: by 1 to 3 eV in the monoxides from MnO to NiO (Liu et al., 2020, J. Phys.: Condens. Matter 32, 015502). In our tests it is 0.7 eV too wide in TiO₂, whose shell is empty, and in LiCoO₂, whose cobalt has no moment, it is 6.5 eV where HSE06 gives 4.2. In our tests DD-RSH-CAM gives Cu₂O its measured gap, but makes those of CuCl, CuBr and CuI 0.5 to 0.8 eV too wide.", "As the Fermi level rises through the gap, the defect's charge goes from 0 to −1. (0/−1) is shallow: no deeper state of its hole was found, and a hydrogen-like model with a calculated band mass of 0.91 free-electron masses binds it by roughly 0.02 eV. No positive state was found to be stable in the gap.", "Counting from the valence-band top, the study from r²SCAN's energies, in HSE06's gap of 1.4 eV, has (0/−1) shallow, about 0.02 eV from the valence-band top by a hydrogen-like model.", "At a charge of −1, its 4 nearest S (at first 2.27 Å away) move about 0.05 Å inwards.", "In DD-RSH-CAM some of the charge is in a band at a charge of 0, so that state is left out.", "These further numbers aren't settled. A state at a charge of 0 isn't counted, since some of the charge is in a band. If it is counted, then by DD-RSH-CAM's own states, at 0 and −1, (0/−1) lies 1.94 eV inside the conduction band, and the charge is 0 throughout the gap. The energy of so spread a hole depends on the cell. At its one k-point, the perfect crystal's highest filled level lies 0.06 eV below the valence-band top, and the hole gains up to 0.08 eV by exchange with itself."], "on_the_method": {"known_error": "This sort of defect wasn't checked systematically, but donors' levels deeper than 0.1 eV were 0.4 eV from measured ones on average, and anion vacancies' 0.2 eV."}}, "run_times": {"this_property": ["Our DFT code, r²SCAN DFPT permittivity and Born charges with their ground state (24 atoms, 108 k-points, further k-points of its own for the field's response): 4.8 min on 16 vCPUs (AMD EPYC).", "Our DFT code, RPA@r²SCAN dielectric matrix at one q-point with its ground state (24 atoms, 2 k-points, 1,877 empty bands, 150 eV screening cutoff): 87 s on 16 vCPUs (AMD EPYC).", "Our DFT code, DD-RSH-CAM single point (24 atoms, 54 k-points): 5.5 min on 32 vCPUs (AMD EPYC).", "Our DFT code, DD-RSH-CAM's screened stand-in single point with band energies (24 atoms, 54 k-points, bands at 5 k-points): 9.6 min on 32 vCPUs (AMD EPYC).", "Our DFT code, r²SCAN single point (24 atoms, 24 k-points): 29 s on 4 vCPUs (AMD EPYC).", "Our DFT code, HSE06 single point with band energies (24 atoms, 54 k-points, bands at 5 k-points): 7.3 min on 32 vCPUs (AMD EPYC).", "Our DFT code, r²SCAN single point with band energies (24 atoms, 48 k-points, bands at 4 k-points): 46 s on 4 vCPUs (AMD EPYC).", "Our DFT code, r²SCAN DFPT permittivity and Born charges with their ground state (24 atoms, 30 k-points): 20 min on 16 vCPUs (AMD EPYC).", "Our DFT code, r²SCAN DFPT Γ-point phonons with their ground state (24 atoms, 30 k-points): 3.2 h on 16 vCPUs (AMD EPYC).", "pydefect, finite-size charge corrections, 6 runs: 3 to 4 s each on 4 vCPUs (AMD EPYC), summing to 19 s.", "Its runs, timed or not, include those on the perfect crystal, and the semilocal search for the defect's structures."]}}